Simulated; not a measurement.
{"formula": "C3H2N6O2", "space_group": "P2_12_12_1", "property": "orbital make-up of the electronic states", "method": {"name": "r²SCAN+rVV10, with Löwdin's projections of the states", "program": "our DFT code", "known_error": "In our tests on 61 crystals, our DFT code and VASP agreed within 0.05 eV on a centre and 1 point on a share nine times in ten, but another choice of orbitals often changes a share by 10 to 60% of itself, and typically moves a centre by 0.1 eV, or by 0.3 for an early metal's d and 0.7 for a metal's p."}, "notes": ["Our DFT code projects the states on free atoms' orbitals, made orthogonal by Löwdin's method, and our own script averages over energy, so counts and shares are approximate.", "A shell's centre is the mean energy of the middle 80% of its filled states, over all its element's atoms, and its marks are the means around their 10% and 90% points. Its count includes its share of the bonds, so a formally empty shell has one too.", "What a shell has below the lowest energy that is counted, as in the 2s bands of N, O and F, is left out, so its count can be short.", "Energies are from the valence-band top, and states are counted down to −12 eV. A shell may have gaps between its marks, so its centre is a mean and needn't be a level. Weight in a distant band can pull a mark far out, and the centre too.", "The shares of the highest filled and the lowest empty state are means over any states that are degenerate with them. Those within 0.3 eV can differ, since a flatter band nearby can outweigh that state.", "The rest of the states lies in shells that aren't named, such as most elements' outer s, or in no orbital, as between the atoms.", "The remaining notes are on the crystal's structure and ground state.", "In a crystal of molecules, the gap in r²SCAN+rVV10 was typically 35 to 45% narrower than by G₀W₀ in our tests."], "values": {"filled_shells": {"C 2p": {"electrons_per_atom": 2.4, "centre_eV": -4.26, "lower_mark_eV": -9.0, "upper_mark_eV": -0.7}, "H 1s": {"electrons_per_atom": 0.6, "centre_eV": -4.64, "lower_mark_eV": -7.8, "upper_mark_eV": -1.1}, "O 2p": {"electrons_per_atom": 4.3, "centre_eV": -2.26, "lower_mark_eV": -7.1, "upper_mark_eV": 0.0}, "N 2p": {"electrons_per_atom": 2.9, "centre_eV": -3.32, "lower_mark_eV": -8.4, "upper_mark_eV": -0.5}}, "shares_within_0.3_eV_of_the_valence_band_top_percent": {"O 2p": 62, "N 2p": 25, "C 2p": 6, "the rest": 8}, "shares_within_0.3_eV_of_the_conduction_band_bottom_percent": {"N 2p": 48, "O 2p": 47, "C 2p": 3, "the rest": 3}, "shares_of_the_highest_filled_state_percent": {"O 2p": 77, "N 2p": 15, "C 2p": 4, "the rest": 4}, "shares_of_the_lowest_empty_state_percent": {"N 2p": 47, "O 2p": 46, "C 2p": 3, "the rest": 3}}, "structure": {"cell": {"a": 5.36, "b": 6.027, "c": 17.324}, "sites": [["C", "4a", 0.045, 0.0244, 0.4607], ["C", "4a", 0.2202, 0.052, 0.9282], ["C", "4a", 0.2334, 0.0541, 0.2338], ["H", "4a", 0.0617, 0.9788, 0.9586], ["H", "4a", 0.2093, 0.2331, 0.9317], ["O", "4a", 0.0791, 0.4479, 0.3469], ["O", "4a", 0.2338, 0.1324, 0.1056], ["N", "4a", 0.008, 0.8697, 0.8207], ["N", "4a", 0.0496, 0.8442, 0.7471], ["N", "4a", 0.1211, 0.0429, 0.1584], ["N", "4a", 0.1437, 0.578, 0.0137], ["N", "4a", 0.1316, 0.9627, 0.2954], ["N", "4a", 0.2007, 0.9857, 0.8476]], "relaxed_in": "r²SCAN+rVV10", "starting_structure": "a measured one from the Crystallography Open Database"}, "ground_state": {"method": "r²SCAN+rVV10", "program": "our DFT code", "energy_above_hull_meV_per_atom": 635, "magnetic_order": "none"}, "run_times": {"this_property": ["Our DFT code, r²SCAN+rVV10 single point with density of states (52 atoms, 60 k-points, 396-point k-mesh for the density of states): 3.4 min on 16 vCPUs (Intel Xeon)."]}}